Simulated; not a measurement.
{"formula": "InGaSnO5", "space_group": "P2/m", "property": "electric field gradients and quadrupole couplings", "method": {"name": "r²SCAN", "program": "dft", "known_error": "In our tests on 74 crystals, 83 quadrupole couplings of various elements lay typically 10% from the measured ones, and within 25% four times in five, though small ones can be far off."}, "notes": ["The gradients are for atoms at rest. Vzz is the tensor's principal value of largest size. A coupling is the size of eQVzz/h, for the isotope's tabulated quadrupole moment Q (Stone, IAEA, INDC(NDS)-0833, 2021). A site's number counts its element's sites in the structure's order.", "Spin–orbit coupling is left out, which can move the gradients at and beside In and Sn. In our tests it moved some heavy elements' by next to nothing, and Bi's in Bi₂Se₃ by over half.", "The remaining notes are on the crystal's structure and ground state.", "The gap of an oxide of Zn, Cd, In or tetravalent Sn in r²SCAN is often half the real one."], "caution": "Some of these results are doubtful; see the notes after them.", "structure": {"cell": {"a": 10.911, "b": 3.216, "c": 11.845, "beta": 99.16}, "sites": [["In", "2m", 0.3819, 0, 0.3299], ["In", "2n", 0.3031, 0.5, 0.0766], ["Ga", "2m", 0.4008, 0, 0.8483], ["Ga", "2n", 0.0853, 0.5, 0.2645], ["Sn", "1a", 0, 0, 0], ["Sn", "1c", 0, 0, 0.5], ["Sn", "2n", 0.3095, 0.5, 0.5926], ["O", "2m", 0.0482, 0, 0.334], ["O", "2m", 0.1852, 0, 0.0271], ["O", "2m", 0.3012, 0, 0.706], ["O", "2m", 0.3091, 0, 0.4845], ["O", "2m", 0.4273, 0, 0.1503], ["O", "2n", 0.0035, 0.5, 0.1156], ["O", "2n", 0.1156, 0.5, 0.548], ["O", "2n", 0.2538, 0.5, 0.2567], ["O", "2n", 0.3721, 0.5, 0.9164], ["O", "2n", 0.4953, 0.5, 0.636]], "relaxed_in": "r²SCAN", "starting_structure": "a calculated one from the Materials Project"}, "values": {"sites": {"In1": {"Vzz_1e21_V_per_m2": 3.78, "asymmetry": 0.96, "isotope": "115In", "quadrupole_coupling_size_MHz": 70.5, "highest_NQR_line_MHz": 10.8}, "In2": {"Vzz_1e21_V_per_m2": 6.07, "asymmetry": 0.97, "isotope": "115In", "quadrupole_coupling_size_MHz": 113, "highest_NQR_line_MHz": 17.4}, "Ga1": {"Vzz_1e21_V_per_m2": 5.35, "asymmetry": 0.17, "Vzz_axis": "at 61° to its shortest bond (to O)", "isotope": "69Ga", "quadrupole_coupling_size_MHz": 22.1, "highest_NQR_line_MHz": 11.1}, "Ga2": {"Vzz_1e21_V_per_m2": -2.07, "asymmetry": 0.43, "Vzz_axis": "at 36° to its shortest bond (to O)", "isotope": "69Ga", "quadrupole_coupling_size_MHz": 8.58, "highest_NQR_line_MHz": 4.42}, "Sn1": {"Vzz_1e21_V_per_m2": -14.6, "asymmetry": 0.44}, "Sn2": {"Vzz_1e21_V_per_m2": -8.02, "asymmetry": 0.27}, "Sn3": {"Vzz_1e21_V_per_m2": 7.48, "asymmetry": 0.19}, "O1": {"Vzz_1e21_V_per_m2": -11.4, "asymmetry": 0.16, "isotope": "17O", "quadrupole_coupling_size_MHz": 7.05, "highest_NQR_line_MHz": 2.1}, "O2": {"Vzz_1e21_V_per_m2": -8.27, "asymmetry": 0.78, "isotope": "17O", "quadrupole_coupling_size_MHz": 5.12, "highest_NQR_line_MHz": 1.4}, "O3": {"Vzz_1e21_V_per_m2": -8.85, "asymmetry": 0.13, "isotope": "17O", "quadrupole_coupling_size_MHz": 5.48, "highest_NQR_line_MHz": 1.64}, "O4": {"Vzz_1e21_V_per_m2": -9.45, "asymmetry": 0.22, "isotope": "17O", "quadrupole_coupling_size_MHz": 5.85, "highest_NQR_line_MHz": 1.74}, "O5": {"Vzz_1e21_V_per_m2": 4.37, "asymmetry": 0.16, "isotope": "17O", "quadrupole_coupling_size_MHz": 2.71, "highest_NQR_line_MHz": 0.808}, "O6": {"Vzz_1e21_V_per_m2": -9.76, "asymmetry": 0.33, "isotope": "17O", "quadrupole_coupling_size_MHz": 6.04, "highest_NQR_line_MHz": 1.78}, "O7": {"Vzz_1e21_V_per_m2": -10.1, "asymmetry": 0.02, "isotope": "17O", "quadrupole_coupling_size_MHz": 6.24, "highest_NQR_line_MHz": 1.87}, "O8": {"Vzz_1e21_V_per_m2": 4.63, "asymmetry": 0.17, "isotope": "17O", "quadrupole_coupling_size_MHz": 2.87, "highest_NQR_line_MHz": 0.855}, "O9": {"Vzz_1e21_V_per_m2": -10.5, "asymmetry": 0.5, "isotope": "17O", "quadrupole_coupling_size_MHz": 6.47, "highest_NQR_line_MHz": 1.86}, "O10": {"Vzz_1e21_V_per_m2": -8.15, "asymmetry": 0.73, "isotope": "17O", "quadrupole_coupling_size_MHz": 5.04, "highest_NQR_line_MHz": 1.39}}}, "ground_state": {"method": "r²SCAN", "program": "dft", "energy_above_hull_meV_per_atom": 15, "magnetic_order": "none"}, "notes_on_the_results": {"notes": ["By Löwdin's projections, Ga1's p orbital along the axis of Vzz holds 0.39 electrons, and the two across it 0.42 each on average; Ga2's p orbital along the axis of Vzz holds 0.41 electrons, and the two across it 0.40 each on average. These counts move charge from anions to cations, so they compare only between sites with like neighbours, and to about 0.03 electron. In our tests an imbalance of under 0.2 electron followed the gradient poorly.", "Where the asymmetry is near 1, Vzz's sign and axis say little."]}, "run_times": {"this_property": ["r²SCAN single point with electric field gradients (32 atoms, 108 k-points): 15 s on 16 vCPUs (AMD EPYC).", "r²SCAN single point (32 atoms, 108 k-points): 22 s on 16 vCPUs (AMD EPYC).", "Together these used 9.9 vCPU-minutes."]}}